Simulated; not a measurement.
{"formula": "SmPtAs", "space_group": "P6_3/mmc", "property": "plasma frequency and Fermi velocity", "method": {"name": "r²SCAN", "program": "Our DFT code and BoltzTraP2 26.3.1", "known_error": "In our tests on 28 metals, its plasma frequencies missed the measured ones by 13% in the median and were mostly too high, most of all in the magnets Fe and FeSn, at 1.7 and 2.6 times the measured."}, "notes": ["BoltzTraP2 interpolated the bands from 192 irreducible k-points. The sums over the Fermi surface are at 300 K, without spin–orbit coupling. The plasma frequency is Drude's, unscreened. All electrons are taken to have one mean free path λ, which isn't calculated. Correlations that make electrons heavier are left out.", "The remaining notes are on the crystal's structure and ground state.", "Sm is calculated as trivalent, with its 4f electrons held in the core, so their moment and levels are left out. Its PAW file is pslibrary's, regenerated with an added f projector that was set by agreement with VASP.", "The ground state's values with spin–orbit coupling are our DFT code's without it, plus the changes that VASP finds in r²SCAN, since our DFT code can't add it with our PAW files that hold 4f electrons in the core."], "structure": {"cell": {"a": 4.301, "c": 15.715}, "sites": [["Sm", "2a", 0, 0, 0], ["Sm", "2b", 0, 0, 0.25], ["Pt", "4f", "1/3", "2/3", 0.132], ["As", "4f", "1/3", "2/3", 0.619]], "relaxed_in": "r²SCAN", "starting_structure": "a calculated one from the Materials Project"}, "values": {"plasma_frequency_eV": 2.64, "rms_fermi_velocity_1e5_m_per_s": 4.67, "resistivity_times_mean_free_path_1e-16_ohm_m2": 36.9, "lowest_plasma_frequency_eV": 2.62, "highest_plasma_frequency_eV": 2.68, "resistivity_times_mean_free_path_along_best_axis_1e-16_ohm_m2": 27.8, "resistivity_times_mean_free_path_along_worst_axis_1e-16_ohm_m2": 44.0}, "ground_state": {"method": "r²SCAN", "program": "our DFT code", "energy_above_hull_meV_per_atom": 0, "magnetic_order_without_4f_moments": "none"}, "notes_on_the_results": {"notes": ["The plasma frequency is 2.62 eV in the ab plane and 2.68 along c, with a root mean square of 2.64. On their own k-mesh, these sums have 0.26 states per eV and atom at the Fermi level.", "The resistivity times λ is 44.0 × 10⁻¹⁶ Ω m² in the ab plane and 27.8 along c, with a harmonic mean of 36.9."]}, "run_times": {"this_property": ["Our DFT code, r²SCAN single point with band energies (12 atoms, 243 k-points, bands at 32 k-points): 16 s on 4 vCPUs (AMD EPYC).", "Our DFT code, r²SCAN single point with band energies, 4 runs (12 atoms, 243 k-points): from 10 s (bands at 81 k-points) to 19 s (bands at 320 k-points) on 16 vCPUs (AMD EPYC), summing to 63 s.", "BoltzTraP2, band interpolation and Boltzmann transport, 3 runs (12 atoms, 10 bands): from 4 s (32 irreducible k-points) to 6 s (192 irreducible k-points) on 4 vCPUs (AMD EPYC), summing to 15 s.", "Together these used 19 vCPU-minutes."]}}